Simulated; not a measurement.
{"series": "Ru(dmbd)(CO)3* → Ru(CH3C(CH)C(CH2)CH3)(CO)3* + H* (dmbd is 2,3-dimethylbutadiene, C6H10) on Ru(0001)", "what_changes": "the layer that covers the face", "about": "These values are gathered from the members' own records, and the series may have further members that aren't given here. A pair of members is compared in the methods that have both. The methods disagree on it if two put it in opposite orders, each by more than any stated margin, and it's otherwise too close to tell if one is within that margin. Signs are counted likewise. A percentage is null where the mean size is within the margin. Agreement between methods doesn't show that they're right.", "quantities": [{"quantity": "the top above the free molecule, in eV", "methods_and_checks": ["Plane-wave PAW DFT. rev-vdW-DF2 made the structures and vibrations, from starts that learned potentials proposed, and r²SCAN+rVV10, optB88-vdW and RPBE are single points on those structures. optB88-vdW is close kin to rev-vdW-DF2, so their agreement shows little. RPBE has no dispersion, so it binds large fragments too weakly, to the slab and to each other. A star marks what is adsorbed. Energies are electronic, with no zero-point energy unless they say so. PET-MAD ran with D3 dispersion. A covered cell keeps its whole layer, and no barrier to getting through that is counted. Against 15 barriers of small molecules on Ru, Rh, Ir and NiAl, derived from measurements (three are those of functionals that match molecular beams, one of them RPBE), the mean absolute error was 0.41 eV (46% of the mean size) in rev-vdW-DF2, 0.50 (55%) in r²SCAN+rVV10, 0.35 (39%) in optB88-vdW and 0.16 (18%) in RPBE. On average rev-vdW-DF2 put the 7 from the gas 0.56 eV (77%) too low, the 5 splittings on the surface 0.29 eV (31%) too low and the 3 recombinations 0.28 eV (22%) too high. In rev-vdW-DF2, 29 differences between them of over 0.2 eV (0.87 on average) were 58% off, and 86% had the right sign. So rev-vdW-DF2 missed our pass mark (0.2 eV and 25%, with differences under 50% off and 85% right in sign). RPBE met it. Trends between faces are barely tested. No measured case had a halogen, a precursor or a large ligand, or was on Mo or a silicide. That check is of clean faces. Among spectators only two values were checked, water's binding among O on Ru and CO's barrier to burning among O on Rh (with 0.44 of a layer, against the measured 0.5), and the mean absolute error was 0.18 eV (20% of the mean size) in rev-vdW-DF2, 0.33 (37%) in r²SCAN+rVV10, 0.18 (21%) in optB88-vdW and 0.27 (30%) in RPBE. These are too few for a pass."], "members": [{"member": "none", "rev-vdW-DF2": -3.49, "r²SCAN+rVV10": -4.22, "optB88-vdW": -3.22, "RPBE": -0.35}, {"member": "dmbd*, 1 in the cell, or 0.6 a nm² (dmbd is 2,3-dimethylbutadiene, C6H10)", "rev-vdW-DF2": -3.72, "r²SCAN+rVV10": -4.44, "optB88-vdW": -3.51, "RPBE": -0.36}, {"member": "dmbd*, 2 in the cell, or 1.3 a nm² (dmbd is 2,3-dimethylbutadiene, C6H10)", "note": "Its own record lists doubts.", "rev-vdW-DF2": -3.41, "r²SCAN+rVV10": -4.1, "optB88-vdW": -3.21, "RPBE": 0.21}, {"member": "CO*, 6 in the cell, or 3.8 a nm²", "note": "Its own record lists doubts.", "rev-vdW-DF2": -3.54, "r²SCAN+rVV10": -4.19, "optB88-vdW": -3.22, "RPBE": 0.33}, {"member": "NH*, 6 in the cell, or 3.8 a nm²", "note": "Its own record lists doubts.", "rev-vdW-DF2": -2.53, "r²SCAN+rVV10": -3.13, "optB88-vdW": -2.28, "RPBE": 0.71}, {"member": "O*, 8 in the cell, or 5.0 a nm²", "note": "Its own record lists doubts.", "rev-vdW-DF2": -2.05, "r²SCAN+rVV10": -2.56, "optB88-vdW": -1.78, "RPBE": 1.0}, {"member": "CO*, 12 in the cell, or 7.5 a nm²", "note": "On the lowest proposed path DFT couldn't converge this step's saddle, so the barrier is only an estimate, which may be too high or too low. Its own record lists doubts.", "r²SCAN+rVV10": -2.89, "optB88-vdW": -1.97, "RPBE": 2.31}, {"member": "H*, 12 in the cell, or 7.5 a nm²", "note": "Its own record lists doubts.", "rev-vdW-DF2": -3.03, "r²SCAN+rVV10": -3.7, "optB88-vdW": -2.78, "RPBE": 0.19}, {"member": "NH*, 12 in the cell, or 7.5 a nm²", "note": "Its own record lists doubts. ", "rev-vdW-DF2": -1.88, "r²SCAN+rVV10": -2.45, "optB88-vdW": -1.7, "RPBE": 1.49}, {"member": "O*, 12 in the cell, or 7.5 a nm²", "note": "Its own record lists doubts.", "rev-vdW-DF2": -1.44, "r²SCAN+rVV10": -1.9, "optB88-vdW": -1.27, "RPBE": 1.62}, {"member": "H*, 16 in the cell, or 10.1 a nm²", "note": "Its own record lists doubts.", "rev-vdW-DF2": -2.47, "r²SCAN+rVV10": -2.97, "optB88-vdW": -2.29, "RPBE": 0.39}]}]}